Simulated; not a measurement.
{"material": "PtSeTe on Mo₀.₇₅W₀.₂₅Se₂", "family": "stacked monolayers of transition-metal dichalcogenides", "design": {"first": "Mo0.75W0.25Se2", "second": "PtSeTe"}, "what": "The band offsets of one monolayer on another. The barrier for an electron is the second sheet's conduction edge less the first's, and for a hole the first's valence edge less the second's. Where a sheet's two faces are of different elements, the one named last faces the other sheet. A polar sheet's free structure may be given either way up. No sheet's stability was tested. Structures are Cartesian, in Å.", "method": "Each free sheet is relaxed in r²SCAN+rVV10 within its structure type, after a rough relaxation in PBEsol. Its band edges against the vacuum are HSE06's, with r²SCAN's shift by spin–orbit coupling. A slightly strained common cell, relaxed in r²SCAN+rVV10, adds the dipole that joining makes. It stands for a twisted or incommensurate stack, on which the spacing and binding depend. The sheets' mixing of states and screening of each other are left out, as are excitons, and an alloy is one ordered cell. All is in VASP, without spin polarisation.", "check_against_measurements": {"summary": "Five measured barriers for electrons, all between dichalcogenides of Mo, W or Pt, were missed by 0.07 eV on average, and the difference between two that share a sheet by 0.13 eV, against 0.29 for predicting no change. Three are differences of excitons' energies that neglect their binding, so are probably too small (Baranowski 2017, Catanzaro 2023, Zhao 2024), one is converted from a valence offset (Li 2021, with Goryca 2019's gaps), and the only one from tunnelling spectra was missed by 0.26 eV (Zhang 2025). No polar sheet, no sheet of Zr, Hf or Pd, and no gap or binding energy was checked.", "properties": {"barrier for electrons": {"bar": "missed, with only five measured junctions and four independent changes, where it asks for six of each (their error in a change was 0.13 eV, against 0.29 for predicting none)", "least_change_taken_as_resolved": "0.3 eV"}}, "failed": {"barrier for holes": "an error in a change of 1.12 eV, against a bar of 0.35 and 1.07 for predicting no change, mostly through three doubtful measurements among nine"}}, "caution": "Some of these results are doubtful; see the notes after them.", "first": {"name": "Mo0.75W0.25Se2", "formula": "Mo3WSe8", "structure_type": "trigonal prisms, with the metals ordered in a 2×2 cell", "edges_against_the_facing_vacuum_eV": {"r2SCAN": {"valence": -5.492, "conduction": -3.923}, "HSE06": {"valence": -5.688, "conduction": -3.773}, "HSE06_with_spin_orbit_shift": {"valence": -5.556, "conduction": -3.78}}, "edges_in_this_cell's_zone": ["K", "K"], "gap_eV": 1.776, "least_direct_gap_eV": 1.776, "vacuum_rise_from_far_to_facing_side_eV": -0.0, "before_relaxing": {"symbols": ["Se", "Mo", "Se", "Se", "Mo", "Se", "Se", "Mo", "Se", "Se", "W", "Se"], "cell": [[6.7072, 0.0, 0.0], [-3.3536, 5.808606, 0.0], [0.0, 0.0, 17.349461]], "positions": [[-0.0, 1.936202, 7.0], [0.0, 0.0, 8.674731], [-0.0, 1.936202, 10.349461], [-1.6768, 4.840505, 7.0], [-1.6768, 2.904303, 8.674731], [-1.6768, 4.840505, 10.349461], [3.3536, 1.936202, 7.0], [3.3536, 0.0, 8.674731], [3.3536, 1.936202, 10.349461], [1.6768, 4.840505, 7.0], [1.6768, 2.904303, 8.674731], [1.6768, 4.840505, 10.349461]]}, "relaxed": {"symbols": ["Se", "Mo", "Se", "Se", "Mo", "Se", "Se", "Mo", "Se", "Se", "W", "Se"], "cell": [[6.615529, 0.0, 0.0], [-3.307764, 5.729216, 0.0], [0.0, 0.0, 17.323961]], "positions": [[0.001049, 1.910344, 7.00189], [-3.303195, 5.726578, 8.661981], [0.001049, 1.910344, 10.322072], [-1.653882, 4.774347, 7.0], [-1.653882, 2.869885, 8.661981], [-1.653882, 4.774347, 10.323961], [3.306716, 1.910344, 7.00189], [-0.00457, 5.726578, 8.661981], [3.306716, 1.910344, 10.322072], [1.653882, 4.773136, 7.00189], [1.653882, 2.864608, 8.661981], [1.653882, 4.773136, 10.322072]]}}, "second": {"name": "PtSeTe", "formula": "PtTeSe", "structure_type": "octahedra, like CdI₂", "edges_against_the_facing_vacuum_eV": {"r2SCAN": {"valence": -4.976, "conduction": -3.849}, "HSE06": {"valence": -5.115, "conduction": -3.682}, "HSE06_with_spin_orbit_shift": {"valence": -4.844, "conduction": -3.713}}, "edges_in_this_cell's_zone": ["Γ", "0.82 Å⁻¹ from Γ"], "gap_eV": 1.131, "least_direct_gap_eV": 1.656, "vacuum_rise_from_far_to_facing_side_eV": -0.883, "before_relaxing": {"symbols": ["Se", "Pt", "Te"], "cell": [[3.6608, 0.0, 0.0], [-1.8304, 3.170346, 0.0], [0.0, 0.0, 17.188142]], "positions": [[-0.0, 2.113564, 7.0], [0.0, 0.0, 8.444454], [1.8304, 1.056782, 10.188142]]}, "relaxed": {"symbols": ["Se", "Pt", "Te"], "cell": [[3.832608, 0.0, 0.0], [-1.916304, 3.319136, 0.0], [0.0, 0.0, 16.727501]], "positions": [[-0.0, 2.212757, 7.0], [-0.0, 0.0, 8.309944], [1.916304, 1.106379, 9.727501]]}}, "alignment": "type I, with both carriers lowest in PtSeTe", "barriers_from_first_into_second_eV": {"electron": -0.024, "hole": -0.621}, "stack": {"principal_strains": [[0.0224, 0.0224], [-0.021, -0.021]], "spacing_A": 3.658, "rigid_binding_meV_per_A2": 15.9, "rise_of_second_sheet_by_the_dipole_eV": -0.091, "before_relaxing": {"symbols": ["Se", "Mo", "Se", "Se", "Mo", "Se", "Se", "Mo", "Se", "Se", "W", "Se", "Se", "Mo", "Se", "Se", "Mo", "Se", "Se", "Mo", "Se", "Se", "W", "Se", "Se", "Mo", "Se", "Se", "Mo", "Se", "Se", "Mo", "Se", "Se", "W", "Se", "Se", "Mo", "Se", "Se", "Mo", "Se", "Se", "Mo", "Se", "Se", "W", "Se", "Se", "Pt", "Te", "Se", "Pt", "Te", "Se", "Pt", "Te", "Se", "Pt", "Te", "Se", "Pt", "Te", "Se", "Pt", "Te", "Se", "Pt", "Te", "Se", "Pt", "Te", "Se", "Pt", "Te", "Se", "Pt", "Te", "Se", "Pt", "Te", "Se", "Pt", "Te", "Se", "Pt", "Te"], "cell": [[13.528052, 0.0, 0.0], [-6.764025, 11.715637, 0.0], [0.0, 0.0, 23.480462]], "positions": [[0.001072, 1.953225, 7.00189], [-3.377341, 5.855121, 8.661981], [0.001072, 1.953225, 10.322072], [-1.691006, 4.881516, 7.0], [-1.691006, 2.934305, 8.661981], [-1.691006, 4.881516, 10.323961], [3.380941, 1.953225, 7.00189], [-0.004673, 5.855121, 8.661981], [3.380941, 1.953225, 10.322072], [1.691006, 4.880278, 7.00189], [1.691006, 2.928909, 8.661981], [1.691006, 4.880278, 10.322072], [-3.38094, 7.811043, 7.00189], [-6.759354, 11.71294, 8.661981], [-3.38094, 7.811043, 10.322072], [-5.073019, 10.739334, 7.0], [-5.073019, 8.792123, 8.661981], [-5.073019, 10.739334, 10.323961], [-0.001072, 7.811043, 7.00189], [-3.386686, 11.71294, 8.661981], [-0.001072, 7.811043, 10.322072], [-1.691007, 10.738096, 7.00189], [-1.691007, 8.786728, 8.661981], [-1.691007, 10.738096, 10.322072], [6.765099, 1.953225, 7.00189], [3.386685, 5.855121, 8.661981], [6.765099, 1.953225, 10.322072], [5.07302, 4.881516, 7.0], [5.07302, 2.934305, 8.661981], [5.07302, 4.881516, 10.323961], [10.144967, 1.953225, 7.00189], [6.759353, 5.855121, 8.661981], [10.144967, 1.953225, 10.322072], [8.455032, 4.880278, 7.00189], [8.455032, 2.928909, 8.661981], [8.455032, 4.880278, 10.322072], [3.383086, 7.811043, 7.00189], [0.004672, 11.71294, 8.661981], [3.383086, 7.811043, 10.322072], [1.691007, 10.739334, 7.0], [1.691007, 8.792123, 8.661981], [1.691007, 10.739334, 10.323961], [6.762954, 7.811043, 7.00189], [3.377341, 11.71294, 8.661981], [6.762954, 7.811043, 10.322072], [5.073019, 10.738096, 7.00189], [5.073019, 8.786728, 8.661981], [5.073019, 10.738096, 10.322072], [7.594336, 6.178019, 16.480462], [8.114646, 8.280825, 15.170518], [6.033407, 7.680023, 13.752961], [8.634955, 2.573208, 16.480462], [9.155265, 4.676014, 15.170518], [7.074026, 4.075212, 13.752961], [2.911549, 10.684033, 16.480462], [10.195884, 1.071203, 15.170518], [8.114645, 0.470401, 13.752961], [3.952168, 7.079222, 16.480462], [4.472478, 9.182028, 15.170518], [2.391239, 8.581226, 13.752961], [4.992788, 3.474411, 16.480462], [5.513097, 5.577217, 15.170518], [3.431858, 4.976415, 13.752961], [-0.730619, 11.585236, 16.480462], [6.553716, 1.972406, 15.170518], [4.472478, 1.371603, 13.752961], [0.31, 7.980425, 16.480462], [0.83031, 10.083231, 15.170518], [-1.250929, 9.482429, 13.752961], [1.35062, 4.375614, 16.480462], [1.870929, 6.47842, 15.170518], [-0.210309, 5.877618, 13.752961], [2.391239, 0.770802, 16.480462], [2.911549, 2.873608, 15.170518], [0.83031, 2.272806, 13.752961], [-3.332167, 8.881628, 16.480462], [-2.811858, 10.984434, 15.170518], [-4.893097, 10.383632, 13.752961], [-2.291548, 5.276816, 16.480462], [-1.771238, 7.379623, 15.170518], [9.675575, 6.77882, 13.752961], [12.277123, 1.672005, 16.480462], [-0.730619, 3.774811, 15.170518], [10.716194, 3.174009, 13.752961], [6.553717, 9.782831, 16.480462], [0.31, 0.17, 15.170518], [4.992788, 11.284835, 13.752961]]}, "relaxed": {"symbols": ["Se", "Mo", "Se", "Se", "Mo", "Se", "Se", "Mo", "Se", "Se", "W", "Se", "Se", "Mo", "Se", "Se", "Mo", "Se", "Se", "Mo", "Se", "Se", "W", "Se", "Se", "Mo", "Se", "Se", "Mo", "Se", "Se", "Mo", "Se", "Se", "W", "Se", "Se", "Mo", "Se", "Se", "Mo", "Se", "Se", "Mo", "Se", "Se", "W", "Se", "Se", "Pt", "Te", "Se", "Pt", "Te", "Se", "Pt", "Te", "Se", "Pt", "Te", "Se", "Pt", "Te", "Se", "Pt", "Te", "Se", "Pt", "Te", "Se", "Pt", "Te", "Se", "Pt", "Te", "Se", "Pt", "Te", "Se", "Pt", "Te", "Se", "Pt", "Te", "Se", "Pt", "Te"], "cell": [[13.528052, 0.0, 0.0], [-6.764025, 11.715637, 0.0], [0.0, 0.0, 23.755443]], "positions": [[0.001401, 1.956637, 7.005791], [-3.374795, 5.855842, 8.644899], [-0.005198, 1.952136, 10.272477], [-1.690495, 4.881687, 7.006553], [-1.694874, 2.935685, 8.64319], [-1.69184, 4.881257, 10.287304], [3.379265, 1.956194, 7.006744], [-0.006758, 5.855059, 8.646228], [3.371689, 1.958336, 10.280213], [1.689882, 4.878465, 7.009636], [1.688018, 2.929909, 8.642726], [1.68735, 4.877254, 10.283859], [-3.376881, 7.812761, 7.007246], [-6.76013, 11.712456, 8.634705], [-3.376208, 7.820177, 10.277091], [-5.071488, 10.740124, 7.0], [-5.07045, 8.795354, 8.636422], [-5.075139, 10.744203, 10.267553], [-0.002414, 7.811877, 7.008628], [-3.388054, 11.716053, 8.63982], [-0.001648, 7.813061, 10.286038], [-1.690408, 10.736701, 7.008334], [-1.688584, 8.788912, 8.644206], [-1.694051, 10.741191, 10.279763], [6.766954, 1.955336, 7.010889], [3.388626, 5.852263, 8.645095], [6.765718, 1.955177, 10.286326], [5.074206, 4.880477, 7.006578], [5.072479, 2.936348, 8.646635], [5.07663, 4.881955, 10.286812], [10.141581, 1.954294, 7.007369], [6.760652, 5.853631, 8.643663], [10.14088, 1.947635, 10.282086], [8.45529, 4.877109, 7.00971], [8.45497, 2.92841, 8.647223], [8.458979, 4.87981, 10.283595], [3.384288, 7.811069, 7.007826], [0.006423, 11.712795, 8.646424], [3.390723, 7.807766, 10.278839], [1.690651, 10.73818, 7.005877], [1.691886, 8.791359, 8.644844], [1.692793, 10.733641, 10.285102], [6.762405, 7.810485, 7.003603], [3.374508, 11.709923, 8.641401], [6.770205, 7.81427, 10.270576], [5.070985, 10.73473, 7.003866], [5.074904, 8.783414, 8.637887], [5.073625, 10.729152, 10.266949], [7.593551, 6.175734, 16.754859], [8.11346, 8.278117, 15.407567], [6.026384, 7.678582, 13.943071], [8.633429, 2.573268, 16.755443], [9.154522, 4.675154, 15.407011], [7.07203, 4.072833, 13.933534], [2.909594, 10.68588, 16.753878], [10.194248, 1.074491, 15.407765], [8.113926, 0.474538, 13.933838], [3.951994, 7.079059, 16.753371], [4.46955, 9.183098, 15.407678], [2.386755, 8.585274, 13.93615], [4.994086, 3.474501, 16.754932], [5.512142, 5.57616, 15.405742], [3.433124, 4.976372, 13.933774], [-0.72989, 11.585879, 16.754593], [6.553838, 1.971271, 15.406117], [4.477764, 1.369229, 13.9371], [0.309687, 7.980082, 16.751557], [0.830326, 10.084416, 15.404335], [-1.25039, 9.479594, 13.935324], [1.351986, 4.375896, 16.752284], [1.870745, 6.477607, 15.402782], [-0.209108, 5.877085, 13.932123], [2.393147, 0.771574, 16.754001], [2.913769, 2.87397, 15.406164], [0.838472, 2.275856, 13.940576], [-3.331746, 8.879191, 16.753121], [-2.81011, 10.98293, 15.407691], [-4.890626, 10.378695, 13.947189], [-2.291288, 5.275631, 16.752958], [-1.77162, 7.378352, 15.401964], [-3.85605, 6.771484, 13.937614], [12.276868, 1.673082, 16.753501], [-0.730057, 3.77607, 15.404429], [10.716821, 3.177179, 13.935835], [6.553002, 9.78266, 16.753351], [0.311221, 0.171558, 15.407003], [4.990716, 11.291599, 13.945932]]}}, "notes_on_the_results": {"warnings": ["One barrier is too near zero for this method to settle the type of alignment."]}, "run_times": ["r²SCAN+rVV10 relaxation of a free sheet in VASP, on 5×5 k-points (12 atoms): 1,054 s on 16 vCPUs (AMD EPYC).", "r²SCAN and HSE06 bands of a free sheet in VASP, on 6×6 k-points (12 atoms): 244 s on 60 vCPUs (AMD EPYC).", "r²SCAN bands of a free sheet with spin–orbit coupling in VASP, on 6×6 k-points (12 atoms): 216 s on 60 vCPUs (AMD EPYC).", "r²SCAN+rVV10 relaxation of a free sheet in VASP, on 8×8 k-points (3 atoms): 278 s on 16 vCPUs (AMD EPYC).", "r²SCAN and HSE06 bands of a free sheet in VASP, on 12×12 k-points (3 atoms): 87 s on 16 vCPUs (Intel Xeon).", "r²SCAN bands of a free sheet with spin–orbit coupling in VASP, on 24×24 k-points (3 atoms): 518 s on 16 vCPUs (AMD EPYC).", "r²SCAN+rVV10 search for the stack's spacing in VASP, on 2×2 k-points (87 atoms): 1,240 s on 60 vCPUs (Intel Xeon).", "r²SCAN+rVV10 relaxation of the stack in VASP, on 2×2 k-points (87 atoms): 2,636 s on 60 vCPUs (AMD EPYC).", "r²SCAN+rVV10 energy and dipole of the stack in VASP, on 2×2 k-points (87 atoms): 932 s on 60 vCPUs (AMD EPYC).", "r²SCAN+rVV10 energy and dipole of the stack's lower sheet in VASP, on 2×2 k-points (48 atoms): 977 s on 60 vCPUs (Intel Xeon).", "r²SCAN+rVV10 energy and dipole of the stack's upper sheet in VASP, on 2×2 k-points (39 atoms): 510 s on 60 vCPUs (Intel Xeon)."]}